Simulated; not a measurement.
{"material": "amorphous SiO₂/largely crystalline HfO₂ with an oxide layer of 50% Gd and 50% Ti", "family": "dipole layers between amorphous silica and largely crystalline hafnia", "design": {"dopant": "Gd", "codopant": "Ti", "share": 50}, "added_cations_1e14_per_cm2": {"Gd": 3.63, "Ti": 3.63}, "method": "Learned potentials made this structure. NEP89 quenched the two films, and PET-MAD relaxed them, and then, with every mass set to 25 u, melted the middle of the stack at 5000 K, held it at 3200 K for 4.5 ps, cooled it to 1400 K in 9 ps and then to 100 K, and relaxed it. r²SCAN in VASP at 420 eV (PAW, Γ point, dipole correction) then relaxed it for up to 12 steps, towards 0.12 eV/Å. Atoms tagged 0 stayed where the potentials put them, and those tagged 2 moved as one body. A threshold shift is the vacuum step of a blank, which is the same stack with a layer of HfO₂, less this stack's. The learned potential is poor for open 4f shells, so it melted Y in place of Gd, and only the DFT relaxation tells the two apart. There Gd is trivalent, with its 4f electrons held in the core, so their levels are left out of the gap. Our DFT code has no PAW file of Eu, Gd or Yb with 4f in the core, so VASP calculated these cells. The undoped ones are our DFT code's.", "check_against_measurements": "This method missed its check: for six elements, differences between mean shifts were 0.32 V off, where 0.25 was allowed and predicting no change gives 0.44. That supports a large change's direction, and not its size. The other quantities are unchecked. Measured with Gd alone, in other stacks: about −0.35 V from a cap of unknown dose, though +0.11 V without the gate's silicon overlayer (Caraveo-Frescas et al., Applied Physics Letters, 2012). Measured with Ti alone, in other stacks: about +0.25 V for 1 nm of its oxide (Maeng et al., Applied Physics Letters 96, 082905, 2010).", "limits": "There is no silicon channel, gate metal or fixed charge, and the layer was put at the interface by hand. The potentials have no explicit long-range electrostatics. PET-MAD's energies favour large dipoles more than r²SCAN's do, so it probably exaggerates differences between layers. The slab's free faces can set its gap. The melt's height is fixed by an assumed volume for each oxide, which the added thickness mostly repeats.", "note": "This is one small glass. Its step scatters from glass to glass by 0.6 to 1.2 V, depending on the layer, so only the mean of many is a prediction. A state's shares are of its weight inside VASP's PAW spheres, and another division would give other shares.", "zero_of_the_shifts": "The blank only adds HfO₂ to HfO₂, which should shift nothing, yet its vacuum step lies 0.26 ± 0.05 V from that of the stack with no layer, for an unknown cause. So the zero of these shifts is unsure by about that much, and those from the blank were mostly more negative than the measured ones.", "threshold_shift_of_all_cells_V": {"mean": -0.309, "standard_error": 0.072, "cells": 126, "mean_from_the_stack_with_no_layer": -0.04}, "r2SCAN": {"vacuum_step_hafnia_less_silica_eV": -0.735, "slab_gap_eV": 3.092, "highest_filled_state_shares": {"Si": 0.0, "O": 0.91, "Hf": 0.07, "Gd": 0.01, "Ti": 0.01}, "lowest_empty_state_shares": {"Si": 0.0, "O": 0.07, "Hf": 0.03, "Gd": 0.0, "Ti": 0.89}, "threshold_shift_V": -1.097, "largest_force_left_eV_per_angstrom": 0.083, "dopants": {"Gd": {"effective_coordination_number": 5.39, "oxygen_bond_angstrom": 2.307, "share_of_its_oxygens_on_Si": 0.47, "share_of_its_oxygens_on_Hf": 0.47}, "Ti": {"effective_coordination_number": 4.69, "oxygen_bond_angstrom": 1.892, "share_of_its_oxygens_on_Si": 0.42, "share_of_its_oxygens_on_Hf": 0.58}}, "Si_O_Si_bridges": 41, "oxygens_on_one_Si": 14, "O_O_bonds": 0}, "structure_from_the_learned_potentials": {"cell_angstrom": [10.5, 10.5, 29.0], "elements": "Si O O O O Si O Si O O O O O O O O Si O O O O Si Si O Si Si Si Si O O O O O O O O O Si O O O Si Si O O O Si O Si Si Si Si O O Si O O O O O O O Si Si O O Si Si O Si O O Hf O O O Hf O O Hf O Hf Hf Hf O O O Hf Hf Hf O O O O O O O O O O O Hf O Hf Hf O O O Hf Hf O Hf O Hf O O O O O Hf Hf O O O O O Hf O O O O Hf Hf O Hf O O O O O O O Hf Hf O Gd O Gd O Gd O Ti Ti O Ti O Ti O O O O O O O Gd O", "tags": "1111100110011010000000000111011101111111110010011001101101101011000000012121111111212112121212121221222211211111112122222122211122122111222212221111111111111111111111", "positions_angstrom": [[4.033, 8.587, 16.609], [5.919, 2.961, 10.463], [2.548, 2.107, 11.472], [2.872, 7.381, 11.548], [4.198, 0.264, 10.346], [8.188, 0.898, 6.725], [1.486, 5.811, 5.076], [2.685, 0.533, 11.045], [8.609, 7.498, 12.534], [5.612, 6.841, 7.073], [10.018, 4.666, 8.336], [8.387, 3.466, 9.938], [7.809, 0.021, 15.744], [2.063, 1.444, 7.696], [8.867, 8.886, 10.228], [3.98, 1.221, 5.748], [5.26, 0.381, 6.319], [0.76, 6.857, 7.392], [5.217, 0.581, 7.919], [10.128, 4.132, 5.829], [8.543, 2.496, 7.052], [6.962, 6.324, 7.872], [1.515, 7.2, 5.986], [6.756, 0.891, 5.913], [4.861, 9.972, 9.027], [1.69, 6.35, 11.11], [9.52, 2.404, 10.401], [8.957, 0.354, 12.67], [9.312, 0.175, 5.751], [2.562, 10.014, 12.266], [0.901, 0.809, 18.054], [5.904, 4.912, 14.185], [3.102, 7.544, 6.199], [9.299, 1.159, 14.027], [1.873, 4.919, 11.869], [6.333, 7.955, 18.308], [6.298, 9.496, 9.694], [1.531, 3.322, 12.141], [1.693, 5.873, 9.563], [10.278, 1.641, 9.163], [6.589, 5.381, 9.172], [7.128, 4.462, 13.197], [1.259, 4.335, 5.79], [4.125, 8.691, 8.334], [0.32, 7.25, 11.275], [7.865, 5.227, 7.006], [2.407, 1.551, 6.066], [1.652, 0.023, 9.913], [8.742, 6.76, 13.979], [0.943, 5.465, 8.213], [9.067, 4.085, 7.085], [7.781, 9.145, 9.054], [7.393, 10.378, 12.846], [0.387, 9.993, 7.616], [9.62, 8.294, 11.553], [1.5, 3.174, 13.705], [1.448, 0.438, 5.37], [8.718, 1.282, 11.306], [7.002, 5.003, 11.68], [7.754, 7.709, 8.304], [7.209, 2.841, 13.164], [8.077, 10.421, 8.07], [6.934, 4.195, 10.26], [3.08, 8.513, 12.746], [0.643, 8.482, 5.433], [5.111, 9.277, 5.994], [0.287, 9.986, 5.992], [4.492, 8.036, 6.877], [2.027, 2.975, 5.332], [0.948, 0.635, 8.617], [1.867, 4.512, 7.293], [6.865, 5.752, 16.94], [8.421, 9.683, 22.385], [1.736, 6.31, 16.389], [4.54, 9.676, 23.871], [8.773, 0.815, 18.137], [10.074, 0.943, 19.774], [0.687, 2.65, 19.928], [3.51, 0.92, 18.291], [2.006, 6.082, 18.438], [3.447, 6.32, 20.197], [4.893, 7.837, 19.828], [0.587, 0.922, 23.482], [2.126, 9.706, 18.58], [7.306, 0.934, 22.102], [8.679, 2.589, 20.166], [8.743, 7.918, 18.302], [5.838, 0.929, 23.496], [7.306, 2.688, 18.443], [3.178, 6.167, 22.391], [5.972, 9.663, 20.103], [1.732, 9.669, 23.909], [6.053, 2.642, 20.157], [4.541, 6.171, 23.873], [7.112, 2.541, 16.241], [1.733, 6.166, 23.91], [6.214, 0.858, 18.247], [6.986, 6.183, 23.923], [1.736, 2.668, 23.909], [8.649, 6.263, 20.246], [4.591, 4.427, 21.908], [0.589, 7.92, 23.486], [4.587, 0.924, 21.91], [0.588, 4.419, 23.485], [2.181, 2.67, 18.473], [3.428, 9.634, 20.21], [4.544, 2.679, 23.864], [3.738, 8.016, 18.141], [7.385, 9.66, 18.634], [10.112, 7.919, 19.81], [4.709, 7.398, 15.709], [4.866, 0.928, 19.855], [3.444, 2.613, 20.22], [9.957, 4.365, 19.725], [9.834, 0.934, 21.898], [5.493, 3.47, 17.947], [9.838, 7.928, 21.902], [4.591, 7.919, 21.913], [9.791, 9.683, 23.856], [5.837, 4.429, 23.498], [8.424, 6.183, 22.391], [0.623, 6.079, 19.942], [7.309, 7.931, 22.105], [6.987, 2.68, 23.918], [6.983, 9.68, 23.915], [6.014, 5.991, 19.732], [4.792, 4.295, 19.733], [10.126, 6.919, 14.74], [2.06, 0.919, 22.094], [9.792, 6.177, 23.864], [2.724, 2.743, 16.497], [8.422, 2.684, 22.387], [3.177, 9.67, 22.392], [0.688, 9.737, 20.071], [9.779, 0.624, 16.27], [8.653, 9.705, 20.226], [9.835, 4.431, 21.902], [2.064, 7.918, 22.101], [7.308, 4.436, 22.107], [2.06, 4.419, 22.096], [8.356, 4.508, 18.463], [9.794, 2.679, 23.858], [5.84, 7.926, 23.5], [3.176, 2.671, 22.387], [10.022, 9.669, 12.349], [6.027, 1.388, 11.862], [0.786, 4.361, 18.06], [6.149, 9.331, 14.485], [5.004, 9.846, 16.35], [4.746, 1.741, 16.504], [7.377, 7.371, 14.742], [6.093, 6.201, 15.479], [7.536, 6.388, 18.627], [5.631, 1.139, 14.358], [1.119, 7.908, 15.48], [4.619, 8.738, 13.125], [7.403, 1.621, 14.776], [10.182, 2.501, 16.146], [3.242, 4.475, 18.476], [8.464, 5.155, 13.834], [1.09, 7.974, 18.385], [2.523, 9.127, 16.4], [2.098, 8.04, 13.95], [0.093, 9.371, 15.864], [1.102, 3.974, 15.646], [0.124, 3.078, 11.348]]}, "structure_after_r2SCAN": {"cell_angstrom": [10.5, 10.5, 29.0], "elements": "Si O O O O Si O Si O O O O O O O O Si O O O O Si Si O Si Si Si Si O O O O O O O O O Si O O O Si Si O O O Si O Si Si Si Si O O Si O O O O O O O Si Si O O Si Si O Si O O Hf O O O Hf O O Hf O Hf Hf Hf O O O Hf Hf Hf O O O O O O O O O O O Hf O Hf Hf O O O Hf Hf O Hf O Hf O O O O O Hf Hf O O O O O Hf O O O O Hf Hf O Hf O O O O O O O Hf Hf O Gd O Gd O Gd O Ti Ti O Ti O Ti O O O O O O O Gd O", "tags": "1111100110011010000000000111011101111111110010011001101101101011000000012121111111212112121212121221222211211111112122222122211122122111222212221111111111111111111111", "positions_angstrom": [[3.953, 8.383, 16.479], [5.896, 2.855, 10.368], [2.554, 2.127, 11.403], [2.849, 7.457, 11.417], [4.15, 0.232, 10.32], [8.188, 0.898, 6.725], [1.486, 5.811, 5.076], [2.653, 0.542, 11.035], [8.568, 7.394, 12.482], [5.612, 6.841, 7.073], [10.018, 4.666, 8.336], [8.357, 3.408, 9.867], [7.754, -0.124, 15.633], [2.063, 1.444, 7.696], [8.866, 8.863, 10.224], [3.98, 1.221, 5.748], [5.26, 0.381, 6.319], [0.76, 6.857, 7.392], [5.217, 0.581, 7.919], [10.128, 4.132, 5.829], [8.543, 2.496, 7.052], [6.962, 6.324, 7.872], [1.515, 7.2, 5.986], [6.756, 0.891, 5.913], [4.861, 9.972, 9.027], [1.708, 6.353, 11.078], [9.556, 2.426, 10.336], [9.005, 0.286, 12.612], [9.312, 0.175, 5.751], [2.54, 10.056, 12.282], [0.751, 0.568, 17.896], [5.82, 4.738, 14.036], [3.102, 7.544, 6.199], [9.292, 1.043, 14.007], [1.974, 4.948, 11.866], [6.193, 7.711, 18.182], [6.305, 9.525, 9.704], [1.54, 3.36, 12.036], [1.716, 5.842, 9.546], [10.283, 1.662, 9.085], [6.57, 5.342, 9.132], [7.081, 4.311, 13.093], [1.259, 4.335, 5.79], [4.125, 8.691, 8.334], [0.29, 7.167, 11.238], [7.865, 5.227, 7.006], [2.407, 1.551, 6.066], [1.61, 0.014, 9.926], [8.708, 6.586, 13.894], [0.943, 5.465, 8.213], [9.067, 4.085, 7.085], [7.787, 9.146, 9.058], [7.437, 10.297, 12.706], [0.387, 9.993, 7.616], [9.601, 8.213, 11.535], [1.368, 3.116, 13.575], [1.448, 0.438, 5.37], [8.913, 1.268, 11.293], [6.944, 4.898, 11.603], [7.754, 7.709, 8.304], [7.201, 2.699, 13.063], [8.077, 10.421, 8.07], [6.888, 4.109, 10.178], [3.053, 8.52, 12.669], [0.643, 8.482, 5.433], [5.111, 9.277, 5.994], [0.287, 9.986, 5.992], [4.492, 8.036, 6.877], [2.027, 2.975, 5.332], [0.948, 0.635, 8.617], [1.867, 4.512, 7.293], [6.71, 5.472, 16.813], [8.221, 9.43, 22.21], [1.674, 6.151, 16.288], [4.34, 9.423, 23.696], [8.632, 0.568, 18.008], [9.907, 0.705, 19.631], [0.509, 2.412, 19.748], [3.352, 0.691, 18.142], [1.859, 5.86, 18.344], [3.258, 6.106, 20.034], [4.74, 7.59, 19.683], [0.386, 0.668, 23.307], [1.976, 9.476, 18.436], [7.106, 0.681, 21.927], [8.51, 2.335, 20.016], [8.596, 7.665, 18.145], [5.638, 0.676, 23.321], [7.152, 2.45, 18.336], [2.978, 5.914, 22.216], [5.79, 9.422, 19.93], [1.531, 9.416, 23.734], [5.88, 2.404, 20.028], [4.34, 5.917, 23.698], [7.006, 2.385, 16.167], [1.532, 5.913, 23.735], [6.077, 0.639, 18.126], [6.785, 5.929, 23.748], [1.535, 2.414, 23.734], [8.472, 6.023, 20.097], [4.39, 4.173, 21.733], [0.388, 7.666, 23.312], [4.386, 0.671, 21.735], [0.387, 4.166, 23.31], [2.015, 2.446, 18.316], [3.25, 9.394, 20.055], [4.343, 2.425, 23.69], [3.627, 7.801, 17.996], [7.217, 9.428, 18.491], [9.949, 7.691, 19.654], [4.612, 7.213, 15.54], [4.7, 0.69, 19.702], [3.268, 2.365, 20.055], [9.804, 4.134, 19.579], [9.633, 0.68, 21.723], [5.322, 3.217, 17.826], [9.638, 7.675, 21.728], [4.39, 7.666, 21.738], [9.59, 9.43, 23.681], [5.637, 4.176, 23.323], [8.223, 5.929, 22.216], [0.441, 5.858, 19.813], [7.108, 7.678, 21.93], [6.786, 2.427, 23.743], [6.783, 9.427, 23.74], [5.821, 5.739, 19.58], [4.623, 4.038, 19.586], [10.116, 6.696, 14.616], [1.859, 0.666, 21.919], [9.592, 5.924, 23.689], [2.555, 2.552, 16.359], [8.221, 2.43, 22.212], [2.976, 9.417, 22.217], [0.516, 9.51, 19.904], [9.728, 0.457, 16.196], [8.476, 9.454, 20.067], [9.635, 4.178, 21.727], [1.864, 7.664, 21.926], [7.108, 4.183, 21.932], [1.86, 4.165, 21.921], [8.203, 4.256, 18.346], [9.594, 2.426, 23.683], [5.639, 7.673, 23.325], [2.976, 2.418, 22.212], [10.04, 9.557, 12.35], [5.958, 1.246, 11.803], [0.643, 4.178, 17.947], [6.181, 9.162, 14.377], [4.946, 9.631, 16.23], [4.608, 1.547, 16.35], [7.359, 7.165, 14.696], [5.998, 6.012, 15.349], [7.374, 6.138, 18.494], [5.608, 0.986, 14.226], [1.067, 7.747, 15.362], [4.606, 8.728, 12.983], [7.369, 1.5, 14.7], [10.056, 2.345, 16.132], [3.075, 4.239, 18.349], [8.423, 4.985, 13.732], [0.958, 7.743, 18.266], [2.443, 8.949, 16.284], [2.078, 7.956, 13.834], [0.002, 9.18, 15.746], [0.935, 3.882, 15.538], [0.182, 3.237, 11.142]]}, "run_times": ["melt and quench of 2 cells with the learned potential PET-MAD, 64 runs (166 atoms): 3,699 to 5,642 s each on 4 vCPUs (AMD EPYC).", "r²SCAN relaxation in VASP, 128 runs (166 atoms): 1,316 to 18,866 s each on 16 vCPUs (AMD EPYC, Intel Xeon).", "HSE06 single point in VASP, 4 runs (166 atoms): 1,279 to 2,992 s each on 16 vCPUs (AMD EPYC, Intel Xeon)."]}